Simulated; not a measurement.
{"formula": "Lu6Ni2Sn", "space_group": "Immm", "property": "optical response and colour of a metal", "method": {"name": "r²SCAN", "program": "dft", "known_error": "In our tests on 21 metals, its reflectance near 633 nm missed the measured one by 4 percentage points in the median, but by 19 to 28 in copper, TiN and AuAl₂, and in an earlier test by 38 in VN."}, "notes": ["The spectrum is that of independent particles, without local fields or spin–orbit coupling. The free electrons' damping isn't calculated, but taken as 0.1 eV. The transitions between bands are smeared by 0.1 eV, and their lifetimes, which would smooth peaks and dips, are left out.", "A reflectance is a flat surface's at normal incidence, and the colour is that of its mirror reflection in daylight. They and ε are means over polarisations. The film is free-standing and has that mean ε, and the sunlight is AM1.5G. The sphere is far smaller than the wavelength, and a value for a range is a mean over photon energy.", "The lowest plasmon is taken as the first energy at which ε₁ rises through zero with an ε₂ under 2, or under 5 if that zero is sharp. The strongest peak of energy loss can lie far higher. Over 8 eV ε₁ often grazes zero, so the plasmon can be many eV wide, and another zero could have counted. Its energy hasn't been tested against measurement."], "structure": {"cell": {"a": 9.13, "b": 9.361, "c": 9.823}, "sites": [["Lu", "8l", 0, 0.2911, 0.2323], ["Lu", "8m", 0.194, 0, 0.1748], ["Lu", "8n", 0.2921, 0.3169, 0], ["Ni", "4g", 0, 0.1456, 0], ["Ni", "4i", 0, 0, 0.3754], ["Sn", "2b", 0, 0.5, 0.5], ["Sn", "2d", 0.5, 0, 0.5]], "relaxed_in": "r²SCAN", "starting_structure": "a measured one from the Crystallography Open Database"}, "values": {"unscreened_plasma_energy_of_free_electrons_eV": 1.53, "least_unscreened_plasma_energy_over_polarisations_eV": 1.42, "polarisation_of_plasmon_and_onset": "along a", "lowest_plasmon_eV": 14.12, "interband_onset_eV": null, "reflectance_percent": {"450 nm": 48, "550 nm": 52, "633 nm": 54, "650 nm": 54}, "permittivity_at_633_nm": {"ε1": -1.4, "ε2": 19}, "interband_ε2": {"0.5 eV": 79, "0.75 eV": 50, "1 eV": 40, "1.25 eV": 28, "1.5 eV": 24, "2 eV": 19, "3 eV": 13, "5 eV": 6.1}, "plasmonic_quality_−ε1/ε2_at_633_nm": 0.07, "colour_CIELAB": {"L*": 78, "a*": 0, "b*": 4, "C*": 4}, "sunlight_absorbed_by_an_opaque_piece_percent": 43, "daylight_through_a_10_nm_film_percent": 27, "width_of_hyperbolic_range_eV": 0.0, "absorption_of_a_small_sphere_in_water_um2_per_um3": {"400 to 700 nm": 17, "700 to 1350 nm": 5.6}, "mean_interband_ε2_from_800_to_2500_nm": 41}, "ground_state": {"method": "r²SCAN", "program": "dft", "energy_above_hull_meV_per_atom": 21, "magnetic_order": "none"}, "notes_on_the_results": {"notes": ["The free electrons' plasma energy is 1.53 eV (1.6 along a, 1.5 along b and 1.4 along c). The plasmon is given for light polarised along a, where the crystal conducts best. That polarisation's ε₁ first rises through zero at 1.24 eV, but with an ε₂ of 20 that is too damped to count as a plasmon. The lowest zero that is sharp, or has little loss, is the plasmon at 14.12 eV.", "For light polarised along a, the ε₂ of the transitions between bands is already over 1 at 0.3 eV, the lowest energy that is looked at, so no onset is given. A clear window, in which it stays under 1 just above the plasmon, is looked for only where the plasmon lies under 5 eV.", "At 633 nm, by axis, ε is 2.7 + 17i along a, −0.53 + 18i along b and −6.5 + 24i along c. Depending on the polarisation, it reflects 48% along a, 52% along b and 62% along c, a contrast of 14 points.", "The absorption of a small sphere of it in water has no strong, clear peak between 0.5 and 5 eV, but rises to 80 μm² per μm³ by 5 eV. The sphere's plasmon needs ε₁ near −3.5 and a small ε₂.", "From 1.24 eV to 2.50 eV, ε₁ is negative for one polarisation and positive for another, and that is the widest of several such stretches. But to count as hyperbolic it has to be larger in size than ε₂ in both, and no such range is 0.05 eV wide. Within that stretch it comes nearest at 1.84 eV, where ε is 3.1 + 17i along a, 0.06 + 18i along b and −4.8 + 26i along c."]}, "run_times": {"this_property": ["r²SCAN single point with independent-particle optics (18 atoms, 192 k-points, 398 bands, k·p interpolation between the k-points): 2.4 min on 16 vCPUs (Intel Xeon)."]}}